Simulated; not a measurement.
{"formula": "FeCo", "space_group": "C2/m", "property": "electric field gradients and quadrupole couplings", "method": {"name": "r²SCAN", "program": "dft", "known_error": "In our tests on 74 crystals, none a known magnet or with a U, 83 quadrupole couplings lay typically 10% from the measured ones, but small ones can be far off, and in four salts with nearly degenerate d orbitals Fe's Mössbauer splittings were mostly 1.6 to 3 times too large."}, "notes": ["The gradients are for atoms at rest. Vzz is the tensor's principal value of largest size. A coupling is the size of eQVzz/h, for the isotope's tabulated quadrupole moment Q (Stone, IAEA, INDC(NDS)-0833, 2021). A site's number counts its element's sites in the structure's order.", "The gradients are those of the magnetic state, whose order, uneven filling of the orbitals or slight distortion can give a site a gradient or an asymmetry that the structure's symmetry forbids. Where it makes a site's atoms differ, the largest is given. An NQR line leaves out the hyperfine field of that order, which would split it.", "The remaining notes are on the crystal's structure and ground state.", "r²SCAN puts the magnetic metals Cr, Fe and Co too low in energy beside many of their compounds, so one that has been made can seem unstable, most of all where that element is among its competing phases.", "r²SCAN can give a metal moments that are too large, or that the real one lacks, and can choose the wrong order."], "caution": "Some of these results are doubtful; see the notes after them.", "structure": {"cell": {"a": 8.501, "b": 4.003, "c": 4.899, "beta": 125.07}, "sites": [["Fe", "2a", 0, 0, 0], ["Fe", "4i", 0.3373, 0, 0.1717], ["Co", "2c", 0, 0, 0.5], ["Co", "4i", 0.333, 0, 0.6674]], "relaxed_in": "r²SCAN", "starting_structure": "a calculated one from the Alexandria database"}, "values": {"sites": {"Fe1": {"Vzz_1e21_V_per_m2": -1.66, "asymmetry": 0.69}, "Fe2": {"Vzz_1e21_V_per_m2": 1.08, "asymmetry": 0.29}, "Co1": {"Vzz_1e21_V_per_m2": 1.91, "asymmetry": 0.29, "Vzz_axis": "towards a neighbouring Co", "isotope": "59Co", "quadrupole_coupling_size_MHz": 19.4, "highest_NQR_line_MHz": 4.12}, "Co2": {"Vzz_1e21_V_per_m2": -0.86, "asymmetry": 0.83, "Vzz_axis": "along c (towards a neighbouring Fe)", "isotope": "59Co", "quadrupole_coupling_size_MHz": 8.74, "highest_NQR_line_MHz": 1.73}}}, "ground_state": {"method": "r²SCAN", "program": "dft", "energy_above_hull_meV_per_atom": 71, "magnetic_order": "ferromagnetic"}, "notes_on_the_results": {"notes": ["By Löwdin's projections, Co1's d orbitals hold 7.75 electrons, and dxy + dx²−y² − (dxz + dyz)/2 − dz² is +0.06, with z along the axis of Vzz; Co2's d orbitals hold 7.74 electrons, and dxy + dx²−y² − (dxz + dyz)/2 − dz² is −0.03, with z along the axis of Vzz. These counts move charge from anions to cations, so they compare only between sites with like neighbours, and to about 0.03 electron. A positive imbalance makes Vzz more positive, but uneven p orbitals, which aren't counted, often outweigh it.", "At Fe1 and Fe2, a coarser mesh of k-points may change the gradient by up to a quarter, or by 0.04 × 10²¹ V/m² where it is small.", "Where the asymmetry is near 1, Vzz's sign and axis say little.", "The remaining notes are on the crystal's structure and ground state.", "The crystal lies 71 meV per atom above another structure of this formula, a measured one (COD 9004229) in space group Pm-3m."]}, "run_times": {"this_property": ["r²SCAN single point with electric field gradients, 2 runs (6 atoms, spin-polarised): 2.6 min (5,600 k-points) and 2.6 min (2,816 k-points) on 16 vCPUs (Intel Xeon).", "r²SCAN single point (6 atoms, 1,280 k-points, spin-polarised): 47 s on 16 vCPUs (Intel Xeon).", "Together these used 95 vCPU-minutes."]}}